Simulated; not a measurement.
{"formula": "Cd(CH4N2S)2(SCN)2", "space_group": "P-1", "property": "refractive index and optical absorption", "method": {"name": "r²SCAN+rVV10 by independent particles, moved to HSE06's gap, without excitons, local fields, phonons or spin–orbit coupling", "program": "dft", "known_error": "In our tests on 54 crystals with direct gaps over 1.2 eV, it missed the refractive index measured below the gap by 3% on average, while Abbe numbers were about a quarter too high, and absorption near the edge was often only half the measured."}, "notes": ["Local fields would lower the index and the absorption most for light polarised perpendicular to its chains.", "Coordinates of k are in the reciprocal axes of the conventional cell.", "The remaining notes are on the crystal's structure and ground state.", "The gap in r²SCAN+rVV10 is typically 20 to 30% too narrow, by our tests."], "values": {"refractive_index_at_long_wavelengths": 1.9, "electronic_permittivity": 3.62, "refractive_index_at_589_nm": 1.96, "refractive_index_at_589_nm_by_polarisation": {"at 38° from a": 1.71, "at 51° from c": 1.89, "at 39° from c": 2.23}, "birefringence_at_long_wavelengths": 0.467, "birefringence_at_589_nm": 0.516, "abbe_number": 24, "onset_of_direct_absorption_at_1_per_μm_eV": 4.8, "onset_above_band_gap_eV": 0.16, "onset_of_direct_absorption_at_10_per_μm_eV": 4.98, "direct_absorption_at_589_nm_per_μm": 0, "efficiency_of_an_ideal_solar_cell_0.5_μm_thick_by_direct_absorption_percent": 0.0}, "structure": {"cell": {"a": 3.998, "b": 7.496, "c": 10.043, "alpha": 84.97, "beta": 80.49, "gamma": 77.17}, "sites": [["Cd", "1a", 0, 0, 0], ["C", "2i", 0.1022, 0.8257, 0.3099], ["C", "2i", 0.2326, 0.3107, 0.1927], ["N", "2i", 0.0348, 0.0872, 0.7773], ["N", "2i", 0.0279, 0.5462, 0.7868], ["N", "2i", 0.364, 0.216, 0.2959], ["H", "2i", 0.1279, 0.5029, 0.6929], ["H", "2i", 0.1229, 0.4707, 0.8665], ["H", "2i", 0.2489, 0.2432, 0.3921], ["H", "2i", 0.4409, 0.8965, 0.72], ["S", "2i", 0.2825, 0.7063, 0.431], ["S", "2i", 0.3946, 0.2527, 0.0272]], "relaxed_in": "r²SCAN+rVV10", "starting_structure": "a measured one from the Crystallography Open Database"}, "ground_state": {"method": "r²SCAN+rVV10", "program": "dft", "energy_above_hull_meV_per_atom": 86, "magnetic_order": "none"}, "notes_on_the_results": {"notes": ["Every transition is moved up by 0.80 eV, which makes the least direct gap 4.78 eV, as in HSE06. The band gap in HSE06 is 4.64 eV, and without phonons nothing is absorbed between the two.", "The transition across r²SCAN+rVV10's least direct gap, at the zone-boundary point k = (0.5, 0, 0.5), is forbidden or nearly so: its Kane energy 2|p|²/m is under 0.01 eV. The first transition at that point whose mean Kane energy is 1 eV or more lies 0.15 eV higher.", "The polarisations' onsets lie close together: their spread, from where one reaches 1 per μm to where all do, is 0.06 eV.", "Up to 12 eV, the mean ε₂, smoothed, has peaks of 8.0 at 6.3 eV and 3.4 at 11.6 eV.", "The onsets share the error of HSE06's gap. In our tests on crystals other than halides to which it gave 4 to 6 eV, HSE06 missed 14 measured band gaps by 0.4 eV on average, nearly always too narrow, and 28 edges of absorption by as much, either way."]}, "run_times": {"this_property": ["HSE06 single point with band energies (23 atoms, 20 k-points, bands at 11 k-points): 21 s on 16 vCPUs (AMD EPYC).", "r²SCAN+rVV10 single point with independent-particle optics, 2 runs (23 atoms, 72 k-points): 16 s (1 k-point for the optics, 39 empty bands) and 3.1 min (65 empty bands) on 16 vCPUs (AMD EPYC).", "Together these used 59 vCPU-minutes."]}}